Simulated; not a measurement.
{"formula": "Al6Ge5", "space_group": "R-3c", "property": "dielectric response", "method": {"name": "r²SCAN perturbation theory, at 0 K", "program": "dft", "known_error": "In our tests against measurements, in r²SCAN, electronic permittivities of main-group and closed-shell compounds were typically 4% too high (65 crystals), and static ones from 20 to 40 were 16% off (20, mostly measured at room temperature)."}, "notes": ["In our tests on crystals that have gaps under 1.5 eV and no Pb or Bi, the electronic permittivity was up to 40% off.", "The indices and the reflectance, at normal incidence, hold well below the gap and above the vibrations, and the polarisability is by Clausius and Mossotti's relation. A single permittivity is a mean over directions, and the single index and the reflectance follow from the mean electronic permittivity. The principal indices are listed lowest first, and the birefringence is their spread.", "Tensors have x along a and y in the plane of a and b, and a Born tensor is that of the atom at its site's listed position, with a row for each direction of the field. An element's sites are numbered in the structure's order.", "The listed frequencies are harmonic, at Γ and transverse, with each degenerate set given once. Stability away from Γ wasn't calculated."], "values": {"static_permittivity": 37.2, "electronic_permittivity": 27.4, "ionic_permittivity": 9.79, "refractive_index": 5.23, "principal_refractive_indices": [5.11, 5.11, 5.469], "birefringence": 0.359, "reflectance_below_the_gap": 0.461, "electronic_polarisability_Å3_per_formula_unit": 47.4, "static_permittivity_tensor": [[31.4, 0, 0], [0, 31.4, 0], [0, 0, 48.6]], "electronic_permittivity_tensor": [[26.1, 0, 0], [0, 26.1, 0], [0, 0, 29.9]], "born_charges_e": [{"site": "Al", "mean": 2.18, "tensor": [[2.46, -0.3, 0.2], [-0.02, 1.61, -0.32], [0.4, -0.15, 2.46]]}, {"site": "Ge1", "mean": -1.74, "tensor": [[-1.88, -0.06, 0], [0.06, -1.88, 0], [0, 0, -1.46]]}, {"site": "Ge2", "mean": -3.2, "tensor": [[-2.4, 0, 0], [0, -3.23, -0.29], [0, -0.44, -3.95]]}], "infrared_active_frequencies_cm-1": [57, 81, 84, 92, 113, 150, 220, 225, 235, 254, 255, 278, 312, 335, 343], "permittivity_that_each_adds": [3.54, 0.13, 0.33, 0.35, 0.05, 0.41, 0.28, 1.5, 0.09, 0.53, 1.34, 0.31, 0.33, 0.3, 0.29], "other_optical_frequencies_cm-1": [77, 84, 89, 96, 106, 116, 133, 138, 149, 177, 190, 195, 198, 213, 215, 224, 226, 248, 302, 303, 309, 321, 328, 338, 340, 343, 345], "highest_polar_longitudinal_frequency_cm-1": 348}, "structure": {"cell": {"a": 11.455, "c": 11.666}, "sites": [["Al", "36f", 0.0763, 0.2389, 0.4091], ["Ge", "12c", 0, 0, 0.1436], ["Ge", "18e", 0.35, 0, 0.25]], "relaxed_in": "r²SCAN", "starting_structure": "a calculated one from the Materials Project"}, "ground_state": {"method": "r²SCAN", "program": "dft", "energy_above_hull_meV_per_atom": 47, "magnetic_order": "none"}, "notes_on_the_results": {"notes": ["Of the 9.79 that the ions add to the mean permittivity, 3.54 comes from the vibration at 57 cm⁻¹ (kinetic energy 64% Ge and 36% Al), 1.50 from that at 225 cm⁻¹ (64% Al and 36% Ge) and 1.34 from that at 255 cm⁻¹ (80% Al and 20% Ge). The polar vibrations' mean frequency, weighted by what each adds and taken over inverse squares, is 86 cm⁻¹.", "The lowest optical vibration's kinetic energy is 64% Ge and 36% Al, and the highest one's 75% Al and 25% Ge.", "The structure's symmetry forbids piezoelectricity.", "The remaining notes are on the crystal's structure and ground state.", "At its size, the gap in r²SCAN is typically 20 to 40% too narrow, by our tests, and can be under half the real one."]}, "run_times": {"this_property": ["r²SCAN DFPT Γ-point phonons, permittivity and Born charges with their ground state (22 atoms, 54 k-points, 288-point k-mesh for the field's response in a reduced basis): 12 min on 16 vCPUs (Intel Xeon).", "r²SCAN DFPT permittivity and Born charges with their ground state (22 atoms, 250 k-points, 1,600-point k-mesh for the field's response in a reduced basis): 21 min on 32 vCPUs (AMD EPYC).", "Together these used 15 vCPU-hours."]}}